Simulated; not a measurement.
{"formula": "Na2CrSnBr6", "space_group": "P1", "property": "Mössbauer parameters", "of": {"nucleus": "119Sn"}, "method": {"name": "r²SCAN+rVV10", "program": "dft", "known_error": "In our tests its isomer shifts missed 27 measured ones by 0.12 mm/s on average, and its splittings were typically a quarter off, and too large for tin(II)."}, "notes": ["The parameters are for atoms at rest. Velocities are for the γ ray of 23.87 keV. They are calculated without the U, on the structure and in the magnetic order that r²SCAN+U+rVV10 gave. The splitting has the sign of eQVzz, for the excited level's tabulated quadrupole moment Q of −132 mb (Stone, IAEA, INDC(NDS)-0833, 2021).", "The hyperfine field rests on the calculated magnetic order, leaves out its orbital and dipolar parts, and isn't given as a value. At Sb in Pd₂MnSb it was 15% too large (Phys. Rev. C 13, OSTI 7362589).", "The isomer shift is against CaSnO₃ or SnO₂, from the density at the nucleus by a straight line that is fitted to the measured shifts of 27 sites. How well it ranks similar crystals hasn't been tested.", "Spin–orbit coupling is left out, which can move the gradients at and beside Sn. In our tests it moved some heavy elements' by next to nothing, and Bi's in Bi₂Se₃ by over half.", "The gradients are those of the magnetic state, whose order, uneven filling of the orbitals or slight distortion can give a site a gradient or an asymmetry that the structure's symmetry forbids.", "The remaining notes are on the crystal's structure and ground state.", "In our tests on five chlorides and bromides, the gap in r²SCAN with a U was up to 1.5 eV too narrow.", "r²SCAN+U+rVV10 can choose the wrong magnetic order, or give one to a crystal that really has none.", "With a U, an order of the d orbitals can distort a crystal far more than it really does."], "caution": "The crystal's structure or ground state is in some doubt; see the notes after the results.", "values": {"sites": {"Sn": {"isomer_shift_mm_per_s": 4.18, "quadrupole_splitting_mm_per_s": 0.59, "Vzz_1e21_V_per_m2": -7.15, "asymmetry": 0.04, "Vzz_axis": "towards a neighbouring Br", "contact_hyperfine_field_T": null}}}, "structure": {"cell": {"a": 7.059, "b": 7.149, "c": 7.578, "alpha": 62.68, "beta": 89.89, "gamma": 62.63}, "sites": [["Na", "1a", 0, 0, 0], ["Na", "1a", 0.4963, 0.004, 0.4775], ["Cr", "1a", 0.695, 0.6065, 0.062], ["Sn", "1a", 0.1941, 0.601, 0.5744], ["Br", "1a", 0.072, 0.1282, 0.2929], ["Br", "1a", 0.3023, 0.1044, 0.791], ["Br", "1a", 0.4355, 0.4946, 0.2707], ["Br", "1a", 0.602, 0.4872, 0.8123], ["Br", "1a", 0.7835, 0.7593, 0.2821], ["Br", "1a", 0.8998, 0.7794, 0.8085]], "relaxed_in": "r²SCAN+U+rVV10 (U = 1 eV on Cr)", "starting_structure": "a calculated one from the Alexandria database"}, "ground_state": {"method": "r²SCAN+U+rVV10", "program": "dft", "energy_above_hull_meV_per_atom": 55, "magnetic_order": "antiferromagnetic", "kind_of_order_is_decided_in_this_method": false}, "notes_on_the_results": {"notes": ["At Sn the calculation gives a contact hyperfine field of size 2.3 T.", "By Löwdin's projections, Sn's valence shell holds 1.94 s and 1.45 p electrons, of which the p orbital along the axis of Vzz holds 0.52 electrons, and the two across it 0.47 each on average. These counts move charge from anions to cations, so they compare only between sites with like neighbours, and to about 0.03 electron. In our tests an imbalance of under 0.2 electron followed the gradient poorly. In a few test crystals an s electron was worth about +3.6 mm/s of shift, and a p electron −0.4.", "The remaining notes are on the crystal's structure and ground state.", "The crystal's relaxation began in space group R3 with 10 atoms in the primitive cell, and didn't keep that symmetry.", "The magnetic order is undecided, since the lowest states are too close to rank with confidence. The spins lie 7.1 Å or more apart and hardly couple, so they would be paramagnetic at all but the lowest temperatures.", "The gap depends on the order: in r²SCAN+U+rVV10 and on the same k-points, another state, with a net moment of 4.0 μB per formula unit, has a gap that is 0.43 eV narrower.", "The electrons with a U may settle in several states, and this is the lowest that a search found in this cell."]}, "run_times": {"this_property": ["r²SCAN+rVV10 single point, 3 runs (20 atoms, spin-polarised): from 71 s (18 k-points) to 2.9 min (80 k-points) on 16 vCPUs (Intel Xeon), summing to 5.9 min.", "r²SCAN+rVV10 single point with electric field gradients (20 atoms, 80 k-points, spin-polarised): 53 s on 16 vCPUs (AMD EPYC).", "Together these used 1.8 vCPU-hours."]}}